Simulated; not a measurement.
{"formula": "Fe2AuAl", "space_group": "I4/mmm", "property": "relaxed structure and formation energy", "method": {"name": "r²SCAN", "program": "our DFT code", "known_error": "On magnetic metals in our tests, it missed measured formation enthalpies by 0.08 eV per atom and volumes by 2% on average. Its competing phases and elements may have used any of our builds. Put on one zero, their energies agreed within 0.13 meV per atom in nine of ten, but about one magnetic run in fifty ended in another state."}, "notes": ["A learned potential took the relaxation's first steps, and DFT finished it. No distortion of lower symmetry was looked for, except any that an order of spins or orbitals brings, so the crystal may be unstable against one.", "The values with spin–orbit coupling rest on a further run, with no atom moved and the spins started along c. All the others leave it out. In our tests on six compounds, our DFT code and VASP differed by 0.01 eV per atom on average in the coupling's effect on the formation energy.", "The hull is built from a list of measured and predicted phases of these elements, in the same method. Most of those were relaxed by a learned potential and then loosely by DFT, which in a few left the potential's cell as it was.", "In our tests the cohesive energies of 22 transition metals missed by 0.4 eV per atom on average, and a compound carries its elements' errors in proportion.", "The states at the Fermi level are averaged over about 0.1 eV.", "The formation energy is relative to ferromagnetic bcc Fe, fcc Au and fcc Al.", "Our list of phases has no other structure of this formula, so none was compared.", "r²SCAN puts the magnetic metals Cr, Fe and Co too low in energy beside many of their compounds, so one that has been made can seem unstable, most of all where that element is among its competing phases. In our tests, the formation energies of CoSb, Co₂P, Zr₂Co, HfCo₂, FeGe, FeSi and Cr₃Si lay about 0.1 to 0.2 eV per atom above measured ones, but those of Pt's alloys with Cr or Fe (CrPt₃, FePt, FePt₃ and Fe₃Pt) lay about as far below.", "r²SCAN can give a metal moments that are too large, or that the real one lacks, and can choose the wrong order."], "structure": {"cell": {"a": 3.666, "c": 8.233}, "sites": [["Fe", "4d", 0, 0.5, 0.25], ["Au", "2a", 0, 0, 0], ["Al", "2b", 0, 0, 0.5]], "relaxed_in": "r²SCAN", "before_relaxation": {"source": "a calculated one from the Alexandria database", "space_group": "I4/mmm", "cell": {"a": 3.698, "c": 8.143}, "sites": [["Fe", "4d", 0, 0.5, 0.25], ["Au", "2a", 0, 0, 0], ["Al", "2b", 0, 0, 0.5]]}}, "values": {"formation_energy_eV_per_atom": -0.17, "energy_above_hull_meV_per_atom": 54, "cohesive_energy_eV_per_atom": 4.26, "band_gap_eV": 0.0, "states_at_fermi_level_per_eV_per_atom": 0.37, "unenhanced_sommerfeld_coefficient_mJ_per_K2_per_mol_of_atoms": 0.88, "density_g_per_cm3": 10.08, "volume_Å3_per_atom": 13.83, "magnetic_order": "ferromagnetic", "kind_of_order_is_decided_in_this_method": true, "net_moment_μB_per_formula_unit": 5.41, "formation_energy_with_spin_orbit_eV_per_atom": -0.194, "band_gap_with_spin_orbit_eV": 0.0, "states_at_fermi_level_with_spin_orbit_per_eV_per_atom": 0.38, "dimensions_of_bonding": 3, "is_polar": false, "nearest_neighbours_Å": {"Au–Al": 2.59, "Fe–Fe": 2.59}, "neighbours": {"Fe": "4 Fe at 2.59 Å, 4 Au at 2.76 Å and 4 Al at 2.76 Å [cuboctahedron]", "Au": "4 Al at 2.59 Å and 8 Fe at 2.76 Å [cuboctahedron]", "Al": "4 Au at 2.59 Å and 8 Fe at 2.76 Å [cuboctahedron]"}, "shortest_distances_of_other_pairs_Å": {"Au–Au": 3.67, "Al–Al": 3.67}, "lowest_mixture_of_other_formulas": [{"formula": "Fe5Al", "space_group": "C2/m", "share_of_atoms": 0.536, "formation_energy_eV_per_atom": -0.138, "structure_is_by_analogy": true}, {"formula": "Au7Al4", "space_group": "P2_1/m", "share_of_atoms": 0.393, "formation_energy_eV_per_atom": -0.349, "structure_is_from": "our own calculations"}, {"formula": "Fe3Al", "space_group": "R-3m", "share_of_atoms": 0.071, "formation_energy_eV_per_atom": -0.188, "structure_is_from": "our own calculations"}], "energy_above_that_mixture_meV_per_atom": 54}, "run_times": {"relaxation_and_ground_state": ["The learned potential PET-OMat, first guess at the structure, which DFT may not use (4 atoms): 8 s on 4 vCPUs (AMD EPYC).", "Our DFT code, r²SCAN single point, 9 runs: from 4 s (4 atoms, 864 k-points, light settings) to 23 s (8 atoms, 768 k-points, spin-polarised) on 4 vCPUs (AMD EPYC), summing to 98 s.", "Our DFT code, r²SCAN single point, 5 runs (spin-polarised): from 9 s (8 atoms, 512 k-points, light settings) to 16 s (16 atoms, 392 k-points) on 16 vCPUs (AMD EPYC), summing to 57 s.", "Our DFT code, r²SCAN relaxation (4 atoms, 800 k-points, spin-polarised, 6 steps): 12 s on 4 vCPUs (AMD EPYC).", "Our DFT code, r²SCAN relaxation, 5 runs (spin-polarised): from 12 s (8 atoms, 384 k-points, 5 steps) to 18 s (4 atoms, 3,888 k-points, 5 steps) on 16 vCPUs (AMD EPYC), summing to 71 s.", "Our DFT code, r²SCAN single point (4 atoms, 864 k-points, spin-polarised, light settings): 24 s on 4 vCPUs (AMD EPYC).", "Our DFT code, r²SCAN single point with band energies (4 atoms, 3,888 k-points, bands at 336 k-points, spin-polarised): 13 s on 16 vCPUs (AMD EPYC).", "Our DFT code, r²SCAN single point with density of states (4 atoms, 3,087 k-points, spin-polarised): 12 s on 16 vCPUs (AMD EPYC).", "Our DFT code, r²SCAN+SOC single point with density of states (4 atoms, 3,087 k-points): 19 s on 16 vCPUs (AMD EPYC).", "Together these used 55 vCPU-minutes."]}}